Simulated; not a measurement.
{"formula": "KCu3Te2", "space_group": "C2/m", "property": "point defect", "of": {"defect": "F on Te's site", "site": ["Te", "4i", 0.4782, 0, 0.7513]}, "method": {"name": "r²SCAN supercell at one k-point, searched from several starting structures in PBEsol, corrected for its size, and set against HSE06's band edges", "program": "VASP 6.6.1, with our DFT code for the band edges and the permittivity, and pydefect 0.10.1 for the correction", "known_error": "Twenty donors' levels were 0.15 eV from measured ones on average, but the seven deeper than 0.1 eV were 0.4 off and the worst 1.4; formation energies were 0.5 eV off for Schottky and Frenkel pairs, nearly all in halides, and a like calculation of neutral oxygen vacancies was 0.8 eV off."}, "notes": ["F₂ is taken as no richer than at 1000 K and 1 bar, and all else is at 0 K.", "Only the nearest neighbours are listed, so longer bonds may be left out.", "The remaining notes are on the crystal's structure and ground state.", "r²SCAN puts Cu's and Ag's filled d levels too high, so such a compound's gap is typically 0.6 to 1.1 eV too narrow, and can close."], "caution": "Some of these results are doubtful; see the notes after them.", "structure": {"cell": {"a": 16.455, "b": 4.233, "c": 8.694, "beta": 111.02}, "sites": [["K", "4i", 0.1312, 0, 0.0438], ["Cu", "4i", 0.0863, 0, 0.4147], ["Cu", "4i", 0.3004, 0, 0.5227], ["Cu", "4i", 0.4173, 0, 0.4094], ["Te", "4i", 0.2034, 0, 0.6993], ["Te", "4i", 0.4782, 0, 0.7513]], "relaxed_in": "r²SCAN", "starting_structure": "a measured one from the Crystallography Open Database"}, "values": {"host_band_gap_eV": 1.36, "stable_charges": [1, -1], "transition_levels": [{"charges": "+1/-1", "above_valence_band_eV": 0.23, "below_conduction_band_eV": 1.13}], "formation_energy_with_fermi_level_at_valence_band_top_eV": {"+1": 1.45, "-1": 1.9}, "formation_energy_with_fermi_level_in_mid_gap_eV": 1.22, "growth_for_these_energies": {"favours_the_defect": "most", "chemical_potentials_from_elements_at_0_K_eV": {"F": -3.79, "Te": -0.22}, "in_equilibrium_with": ["the phases into which the crystal would decompose, in its place", "elemental Cu", "solid KCu₂Te₂ (structure by analogy)", "solid Cu₇Te₄ from OQMD", "solid KF from the Materials Project"]}}, "ground_state": {"method": "r²SCAN", "program": "our DFT code", "energy_above_hull_meV_per_atom": 20, "magnetic_order": "none"}, "notes_on_the_results": {"notes": ["Charges from +1 to −1 were calculated, in a supercell of 48 atoms whose images lie 9.8 Å apart. There, at one mean-value k-point, away from Γ, VASP relaxed 13 defect structures with PBEsol, and then, with r²SCAN, the best at each charge that the defect held. A relaxation stops, often at its first step in the second functional, once it is predicted to gain under 4 meV more in the first or 8 meV in the second, and that gain is counted. One that runs out of steps may have up to 50 meV left. The size correction (after Kumagai and Oba) uses a static permittivity taken as 10 to 20 by axis. In our DFT code's perturbation theory with r²SCAN a polar vibration is too near zero in frequency to fix the permittivity, and that vibration is taken as real and very soft. Of two sites it is on the one that is lowest at a charge of +1, by 0.36 eV in PBEsol. Its other charges were started only there, and on another site its levels may differ.", "Aligned by the mean electrostatic potential, HSE06's valence-band top lies 0.41 eV below r²SCAN's, and its conduction-band bottom 0.07 eV above r²SCAN's, whose gap is 0.88 eV with the supercell's settings. These values leave out spin–orbit coupling, which narrows the ground state's gap by 0.06 eV. Unless it is said below, a deep level stays put while those edges move, so its depth changes by that edge's shift.", "The level (+1/−1) takes more than one electron at once (negative U), and there the charge 0 lies 0.19 eV higher by a hydrogen-like estimate.", "At a charge of +1, it has 1 Cu at 1.92 Å and 2 K at 2.60 to 2.63 Å, where Te had 5 Cu at 2.57 to 2.89 Å and 4 K at 3.56 to 3.63 Å (of which 2 K are now 4.22 to 4.34 Å away and 4 Cu are now 3.41 to 4.76 Å away), and lies 1.3 Å off the site, and 2 Cu atoms have moved 1.0 to 1.1 Å off their sites. At a charge of −1, it has 1 Cu at 1.90 Å and 4 K at 2.55 to 3.50 Å, where Te had 5 Cu at 2.57 to 2.89 Å and 4 K at 3.56 to 3.63 Å (of which 4 Cu are now 3.65 to 4.22 Å away), and lies 1.6 Å off the site, and one Cu atom has moved 2.1 Å towards the defect's site.", "These energies put the crystal 20 meV per atom above its competing phases of other formulas, which is within the functional's error, so it is taken as level with them, which narrows the chemical potentials' range or fixes them."]}, "run_times": {"this_property": ["Our DFT code, r²SCAN single point (12 atoms, 36 k-points): 8 s on 4 vCPUs (Intel Xeon 6975P-C).", "Our DFT code, HSE06 single point with band energies (12 atoms, 60 k-points, bands at 3 k-points): 1.7 min on 16 vCPUs (AMD EPYC 9R45).", "Our DFT code, HSE06 single point (12 atoms, 60 k-points): 71 s on 16 vCPUs (AMD EPYC 9R45).", "Our DFT code, r²SCAN single point with band energies (12 atoms, 80 k-points, bands at 4 k-points): 5 s on 16 vCPUs (Intel Xeon).", "Our DFT code, r²SCAN DFPT Γ-point phonons, permittivity and Born charges with their ground state (12 atoms, 96 k-points, further k-points of its own for the field's response): 2.1 min on 16 vCPUs (Intel Xeon).", "pydefect, finite-size charge corrections, 12 runs: 2 to 3 s each on 4 vCPUs, summing to 33 s.", "Its runs, timed or not, include those on the perfect crystal, and any on an element, but not those behind its hull of competing phases."]}}